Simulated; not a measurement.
{"formula": "NiRh4Ga3", "space_group": "Pmmm", "property": "plasma frequency and Fermi velocity", "method": {"name": "r²SCAN", "program": "The DFT code and BoltzTraP2 26.3.1", "known_error": "In our tests on 28 metals, its plasma frequencies missed the measured ones by 13% in the median and were mostly too high, most of all in the magnets Fe and FeSn, at 1.7 and 2.6 times the measured."}, "notes": ["BoltzTraP2 interpolated the bands from 336 irreducible k-points. The sums over the Fermi surface are at 300 K, without spin–orbit coupling. The plasma frequency is Drude's, unscreened. All electrons are taken to have one mean free path λ, which isn't calculated. Correlations that make electrons heavier are left out.", "These are the figures of the magnetic order that is given, and can change much with that order.", "The remaining notes are on the crystal's structure and ground state.", "r²SCAN can give a metal moments that are too large, or that the real one lacks, and can choose the wrong order."], "structure": {"cell": {"a": 2.991, "b": 4.202, "c": 8.429}, "sites": [["Ni", "1a", 0, 0, 0], ["Rh", "1f", 0.5, 0.5, 0], ["Rh", "1h", 0.5, 0.5, 0.5], ["Rh", "2s", 0.5, 0, 0.2528], ["Ga", "1c", 0, 0, 0.5], ["Ga", "2r", 0, 0.5, 0.2417]], "relaxed_in": "r²SCAN", "starting_structure": "a calculated one from the Alexandria database"}, "values": {"plasma_frequency_eV": 3.61, "rms_fermi_velocity_1e5_m_per_s": 4.63, "resistivity_times_mean_free_path_1e-16_ohm_m2": 21.2, "lowest_plasma_frequency_eV": 3.25, "highest_plasma_frequency_eV": 4.09, "resistivity_times_mean_free_path_along_best_axis_1e-16_ohm_m2": 15.1, "resistivity_times_mean_free_path_along_worst_axis_1e-16_ohm_m2": 32.1, "spin_polarisation_of_current_percent": 45}, "ground_state": {"method": "r²SCAN", "program": "dft", "energy_above_hull_meV_per_atom": 13, "magnetic_order": "ferromagnetic"}, "notes_on_the_results": {"notes": ["The plasma frequency is 4.09 eV along a, 3.42 along b and 3.25 along c, with a root mean square of 3.61.", "The resistivity times λ is 15.1 × 10⁻¹⁶ Ω m² along a, 22.6 along b and 32.1 along c, with a harmonic mean of 21.2.", "The mean plasma frequency is 3.07 eV for the majority spin and 1.89 eV for the minority spin, which add in squares. In these sums the two spins have 0.08 and 0.22 states per eV and atom, with root-mean-square velocities of 7.50 and 2.85 × 10⁵ m/s. With one relaxation time, the current's spin polarisation is 45%, in favour of the majority spin.", "The remaining notes are on the crystal's structure and ground state.", "The crystal lies 13 meV per atom above another structure of this formula, one built by analogy with a form of ErRh₄Ga₃, in space group R-3m."]}, "run_times": {"this_property": ["r²SCAN single point with band energies, 3 runs (8 atoms, 864 k-points, spin-polarised): from 18 s (bands at 138 k-points) to 26 s (bands at 320 k-points) on 16 vCPUs (AMD EPYC), summing to 64 s.", "BoltzTraP2, band interpolation and Boltzmann transport, 2 runs (8 atoms, 14 bands): 12 s (138 irreducible k-points) and 12 s (336 irreducible k-points) on 4 vCPUs (AMD EPYC).", "Together these used 19 vCPU-minutes."]}}